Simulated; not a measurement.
{"formula": "Sr11InP9", "space_group": "Iba2", "property": "band gap under pressure", "method": {"name": "r²SCAN+rVV10, from cells of slightly less and more volume with the shape and atoms relaxed, at 0 K", "program": "dft", "known_error": "In our tests of r²SCAN on nine mostly stiff crystals without moments, the gap's dE/d ln V was on average 1.0 eV from the measured one and its dE/dP 7 meV per GPa, though a soft crystal's error per GPa can be many times that."}, "notes": ["The remaining notes are on the crystal's structure and ground state.", "The gap in r²SCAN+rVV10 is typically 20 to 30% too narrow, by our tests."], "caution": "Some of these results are doubtful; see the notes after them.", "values": {"gap_slope_with_pressure_meV_per_GPa": -28.6, "gap_slope_with_log_volume_eV": 1.26, "least_direct_gap_slope_with_log_volume_eV": null, "hydrostatic_bulk_modulus_GPa": 44.0}, "structure": {"cell": {"a": 11.481, "b": 12.326, "c": 16.079}, "sites": [["Sr", "4a", 0, 0, 0], ["Sr", "8c", 0.0797, 0.2784, 0.0244], ["Sr", "8c", 0.0936, 0.2749, 0.3375], ["Sr", "8c", 0.1541, 0.182, 0.6789], ["Sr", "8c", 0.1829, 0.4474, 0.5523], ["Sr", "8c", 0.1863, 0.4461, 0.812], ["In", "4a", 0, 0, 0.283], ["P", "4b", 0, 0.5, 0.4302], ["P", "8c", 0.0281, 0.412, 0.1834], ["P", "8c", 0.1279, 0.1168, 0.1789], ["P", "8c", 0.1403, 0.1344, 0.8653], ["P", "8c", 0.1721, 0.1785, 0.499]], "relaxed_in": "r²SCAN+rVV10", "starting_structure": "a guess, made by putting other elements into another crystal's structure, and relaxing or resizing it with learned potentials"}, "ground_state": {"method": "r²SCAN+rVV10", "program": "dft", "energy_above_hull_meV_per_atom": 0, "band_gap_eV": 1.63, "magnetic_order": "none"}, "notes_on_the_results": {"notes": ["With 2% less and more volume (steps of 0.02 in ln V), and the shape and atoms relaxed, the pressure changes by +0.92 and −0.84 GPa, which is a bulk modulus of 44.0 GPa. Each 1% of volume changes a by 0.27%, b by 0.45% and c by 0.29%.", "The r²SCAN+rVV10 gap changes by −25 meV when squeezed and by +25 meV when stretched, so dE/d ln V is 1.26 eV and dE/dP is −28.6 meV per GPa.", "The least direct gap changes by +16 meV when squeezed and by −28 meV when stretched. Those make no single slope. The squeezed side alone gives a dE/d ln V of −0.78 eV and the stretched side −1.40, and neither counts as a result."]}, "run_times": {"this_property": ["r²SCAN+rVV10 relaxation in a fixed cell, 6 runs (42 atoms, 45 k-points): from 43 s (4 steps) to 3.4 min (5 steps) on 16 vCPUs, summing to 9.3 min.", "r²SCAN+rVV10 single point with band energies, 3 runs (42 atoms, 2×2×2 k-mesh): from 18 s (bands at 12 k-points) to 34 s (bands at 37 k-points) on 16 vCPUs, summing to 80 s.", "Together these used 2.8 vCPU-hours."]}}